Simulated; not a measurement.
{"formula": "Ti6Fe5Ni", "space_group": "Cmmm", "property": "electric field gradients and quadrupole couplings", "method": {"name": "r²SCAN", "program": "our DFT code", "known_error": "In our tests on 74 crystals, none a known magnet or with a U, 83 quadrupole couplings lay typically 10% from the measured ones, but small ones can be far off, and in four salts with nearly degenerate d orbitals Fe's Mössbauer splittings were mostly 1.6 to 3 times too large."}, "notes": ["The gradients are for atoms at rest. Vzz is the tensor's principal value of largest size. A coupling is the size of eQVzz/h, for the isotope's tabulated quadrupole moment Q (Stone, IAEA, INDC(NDS)-0833, 2021). A site's number counts its element's sites in the structure's order.", "The gradient at Ni is less sure than the known error says. In our repeats of gradients over 0.3 × 10²¹ V/m² that passed our other checks, our DFT code's and VASP's sizes differed by over a quarter at 17 of 48 sites of Ni and 12 of 44 of Ir, against 4% of all others.", "The gradients are those of the magnetic state, whose order, uneven filling of the orbitals or slight distortion can give a site a gradient or an asymmetry that the structure's symmetry forbids. Where it makes a site's atoms differ, the largest is given. An NQR line leaves out the hyperfine field of that order, which would split it.", "The remaining notes are on the crystal's structure and ground state.", "r²SCAN puts the magnetic metals Cr, Fe and Co too low in energy beside many of their compounds, so one that has been made can seem unstable, most of all where that element is among its competing phases.", "r²SCAN can give a metal moments that are too large, or that the real one lacks, and can choose the wrong order."], "caution": "Some of these results are doubtful; see the notes after them.", "values": {"sites": {"Ti1": {"Vzz_1e21_V_per_m2": 0.87, "asymmetry": 0.49, "Vzz_axis": "along a", "isotope": "49Ti", "quadrupole_coupling_size_MHz": 5.19, "highest_NQR_line_MHz": 1.09}, "Ti2": {"Vzz_1e21_V_per_m2": -0.47, "asymmetry": 0.45, "Vzz_axis": "along a", "isotope": "49Ti", "quadrupole_coupling_size_MHz": 2.8, "highest_NQR_line_MHz": 0.588}, "Fe1": {"Vzz_1e21_V_per_m2": 2.06, "asymmetry": 0.08}, "Fe2": {"Vzz_1e21_V_per_m2": null}, "Fe3": {"Vzz_1e21_V_per_m2": -0.97, "asymmetry": 0.26}, "Ni": {"Vzz_1e21_V_per_m2": 0.46, "asymmetry": 0.84, "isotope": "61Ni", "quadrupole_coupling_size_MHz": 1.8, "highest_NQR_line_MHz": 0.998}}}, "structure": {"cell": {"a": 4.21, "b": 12.622, "c": 5.956}, "sites": [["Ti", "4k", 0, 0, 0.2446], ["Ti", "8n", 0, 0.331, 0.2486], ["Fe", "2b", 0.5, 0, 0], ["Fe", "4i", 0, 0.1666, 0], ["Fe", "4j", 0, 0.1651, 0.5], ["Ni", "2c", 0.5, 0, 0.5]], "relaxed_in": "r²SCAN", "starting_structure": "a calculated one from the Alexandria database"}, "ground_state": {"method": "r²SCAN", "program": "our DFT code", "energy_above_hull_meV_per_atom": 14, "magnetic_order": "ferrimagnetic"}, "notes_on_the_results": {"notes": ["In 10²¹ V/m², Vzz comes out as −0.28 (asymmetry 0.33) at Fe2. That isn't given as a value, since it changes much with the k-points.", "At Ti2, a coarser mesh of k-points changes the gradient by 6%.", "At Fe1, Fe3 and Ni, a coarser mesh of k-points may change the gradient by up to a quarter, or by 0.04 × 10²¹ V/m² where it is small.", "Where the asymmetry is near 1, Vzz's sign and axis say little."]}, "run_times": {"this_property": ["Our DFT code, r²SCAN single point with electric field gradients, 2 runs (12 atoms, spin-polarised): 42 s (540 k-points) and 99 s (1,200 k-points) on 16 vCPUs (AMD EPYC)."]}}